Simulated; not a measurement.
{"formula": "CdSiO3", "space_group": "P2_1/c", "property": "relaxed structure and ground state", "method": {"name": "optB86b-vdW", "program": "VASP 6.6.1", "in_general": "The crystal is relaxed with density functional theory in VASP, a plane-wave PAW code, using optB86b-vdW, a nonlocal van der Waals functional, with spin. DFT starts from a learned potential's guess (PET-MAD or PET-OMat) where that lies near the starting structure, and from the starting structure too where the guess goes far. A few collinear magnetic orders are tried wherever a moment survives, and the relaxation keeps the starting symmetry unless such an order lowers it. All this is at 0 K, for perfectly ordered crystals, without zero-point energy, spin–orbit coupling or a Hubbard U. VASP gives the energies, forces and stresses, and our own optimiser moves the atoms and the cell, with the stress corrected for the finite cutoff."}, "structure": {"cell": {"a": 6.995, "b": 7.315, "c": 15.125, "beta": 94.72}, "sites": [["Cd", "4e", 0.0096, 0.124, 0.248], ["Cd", "4e", 0.2496, 0.6279, 0.5991], ["Cd", "4e", 0.253, 0.1202, 0.6016], ["Si", "4e", 0.2393, 0.1622, 0.9103], ["Si", "4e", 0.24, 0.5887, 0.9105], ["Si", "4e", 0.4551, 0.6236, 0.3007], ["O", "4e", 0.0428, 0.1255, 0.8458], ["O", "4e", 0.0422, 0.6276, 0.8479], ["O", "4e", 0.224, 0.1201, 0.0139], ["O", "4e", 0.2282, 0.629, 0.0151], ["O", "4e", 0.3042, 0.1242, 0.4014], ["O", "4e", 0.3051, 0.6242, 0.2128], ["O", "4e", 0.3147, 0.1252, 0.2051], ["O", "4e", 0.417, 0.6978, 0.8665], ["O", "4e", 0.4175, 0.0552, 0.8657]], "relaxed_in": "optB86b-vdW", "starting_structure": "a measured one from the Crystallography Open Database", "before_relaxation": {"space_group": "P2_1/c", "cell": {"a": 6.946, "b": 7.256, "c": 15.07, "beta": 94.79}, "sites": [["Cd", "4e", 0.0123, 0.1239, 0.2485], ["Cd", "4e", 0.2496, 0.6279, 0.5987], ["Cd", "4e", 0.2537, 0.1199, 0.6015], ["Si", "4e", 0.2385, 0.1612, 0.9101], ["Si", "4e", 0.2394, 0.5902, 0.9106], ["Si", "4e", 0.4539, 0.6233, 0.3014], ["O", "4e", 0.0431, 0.1232, 0.8463], ["O", "4e", 0.0428, 0.6305, 0.8491], ["O", "4e", 0.2259, 0.1201, 0.0132], ["O", "4e", 0.2314, 0.6289, 0.0148], ["O", "4e", 0.2977, 0.1239, 0.4004], ["O", "4e", 0.3046, 0.6241, 0.2141], ["O", "4e", 0.3173, 0.1255, 0.2045], ["O", "4e", 0.4158, 0.6982, 0.8667], ["O", "4e", 0.4167, 0.0551, 0.8659]]}}, "values": {"volume_Å3_per_atom": 12.86, "density_g_per_cm3": 4.87, "formation_energy_eV_per_atom": -2.239, "band_gap_eV": 2.67, "least_direct_gap_eV": 2.71, "magnetic_order": "none"}, "measured": ["Measured at an unlisted temperature: a = 6.946 Å, b = 7.256 Å, c = 15.070 Å and β = 94.79° (Weil, Acta Crystallographica E, 2005; COD 2206022). The relaxed volume is 1.9% larger. In the measured cell, the relaxed fractional coordinates put every atom within 0.05 Å of its measured place."], "notes_on_the_results": {"notes": ["Relaxed CdSiO₃: space group P2_1/c, 60 atoms in the primitive cell, 12.86 Å³ per atom, 4.87 g/cm³", "Neighbours: Cd1, Cd2 and Cd3 have 6 O at 2.18 to 2.51 Å [CdO₆ octahedron, uneven bonds, angles 64 to 110°; more O from 2.97 Å]. Si1, Si2 and Si3 have 4 O at 1.61 to 1.68 Å [SiO₄ tetrahedron, angles 101 to 122°]. O1, O2, O6 and O7 have 1 Si at 1.62 to 1.64 Å and 3 Cd at 2.26 to 2.51 Å. O3 and O4 have 1 Si at 1.61 to 1.62 Å and 2 Cd at 2.18 to 2.32 Å. O5 has 2 Si at 1.63 and 1.64 Å (146° apart). O8 and O9 have 2 Si at 1.66 to 1.68 Å (140 to 141° apart) and 1 Cd at 2.39 to 2.40 Å. The shortest Cd–Si distance is 3.06 Å, Si–Si 3.12 Å and Cd–Cd 3.45 Å.", "Formation energy: −2.239 eV per atom, from hcp Cd (space group P6_3/mmc), Si (space group Fd-3m) and O₂ molecules.", "Magnetism: no moments survive from a start with parallel spins.", "Band gap (optB86b-vdW): 2.67 eV, indirect, from a point near k = (0.42, 0, 0.42) to Γ. The least direct gap is 2.71 eV, at Γ. Here k is in the reciprocal axes of the conventional cell."]}, "run_times": {"this_calculation": ["The learned potential PET-MAD, first guess at the structure, which DFT may not use (60 atoms): 13 s on 4 vCPUs (Intel Xeon).", "VASP, optB86b-vdW single point, 2 runs (60 atoms): 7.8 min (8 k-points, spin-polarised, light settings) and 9.0 min (24 k-points) on 32 vCPUs.", "The learned potential PET-OMat, finite-difference Hessian to precondition DFT's relaxation (60 atoms): 15 s on 4 vCPUs (Intel Xeon).", "VASP, optB86b-vdW relaxation (60 atoms, 8 k-points, 3 steps): 9.3 min on 32 vCPUs (AMD EPYC).", "VASP, optB86b-vdW single point with band energies (60 atoms, 18 k-points, bands at 80 k-points): 42 min on 32 vCPUs (Intel Xeon).", "Together these used 36 vCPU-hours."]}}